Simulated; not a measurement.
{"formula": "RbLiHgF4", "space_group": "P2_1/m", "property": "refractive index and optical absorption", "method": {"name": "r²SCAN by independent particles, moved to HSE06's gap, without excitons, local fields, phonons or spin–orbit coupling", "program": "dft", "known_error": "In our tests on 54 crystals with direct gaps over 1.2 eV, it missed the refractive index measured below the gap by 3% on average, while Abbe numbers were about a quarter too high, and absorption near the edge was often only half the measured."}, "notes": ["If p, d or f levels of Hg form a band edge, spin–orbit coupling mixes them, which can brighten a weak or forbidden transition, though not one that parity forbids, and can shrink the spread between polarisations.", "The onsets rest on HSE06's gap, which is too narrow in such halides, and leave out excitons, which lower a real edge and so take back part of that error. In our tests on five, that gap lay from 1.5 eV under the measured edge of absorption to 0.3 above it.", "The remaining notes are on the crystal's structure and ground state.", "The gap of a halide in r²SCAN is typically 25 to 35% too narrow, by our tests.", "With spin–orbit coupling a gap in r²SCAN is usually too narrow, so it needn't be nearer the real one than the gap without."], "caution": "Some of these results are doubtful; see the notes after them.", "structure": {"cell": {"a": 5.413, "b": 5.637, "c": 7.239, "beta": 101.37}, "sites": [["Rb", "2e", 0.1951, 0.25, 0.0838], ["Li", "2e", 0.3615, 0.25, 0.6919], ["Hg", "2e", 0.8137, 0.25, 0.5389], ["F", "2e", 0.3946, 0.25, 0.4482], ["F", "2e", 0.6805, 0.25, 0.8292], ["F", "4f", 0.136, 0.0071, 0.7074]], "relaxed_in": "r²SCAN", "starting_structure": "a calculated one from the Alexandria database"}, "values": {"refractive_index_at_long_wavelengths": 1.55, "electronic_permittivity": 2.4, "refractive_index_at_589_nm": 1.57, "refractive_index_at_589_nm_by_polarisation": {"along b": 1.55, "at 27° from a": 1.57, "at 38° from c": 1.58}, "birefringence_at_long_wavelengths": 0.025, "birefringence_at_589_nm": 0.026, "abbe_number": 47, "onset_of_direct_absorption_at_1_per_μm_eV": 5.2, "onset_above_band_gap_eV": 0.69, "onset_of_direct_absorption_at_10_per_μm_eV": 5.62, "direct_absorption_at_589_nm_per_μm": 0, "efficiency_of_an_ideal_solar_cell_0.5_μm_thick_by_direct_absorption_percent": 0.0}, "ground_state": {"method": "r²SCAN", "program": "dft", "energy_above_hull_meV_per_atom": 45, "magnetic_order": "none"}, "notes_on_the_results": {"notes": ["Every transition is moved up by 1.33 eV, which makes the least direct gap 4.52 eV, as in HSE06. That is also its band gap, to within 0.02 eV.", "The transition across r²SCAN's least direct gap, at Γ, is forbidden or nearly so: its Kane energy 2|p|²/m is under 0.01 eV. The first transition at that point whose mean Kane energy is 1 eV or more lies 0.90 eV higher.", "Direct absorption that is under 1 per μm, but can still matter in a thick piece, begins at the least direct gap of 4.52 eV.", "Some polarisation reaches 1 per μm at 4.96 eV, and at 5.55 eV all of them do, a spread of 0.58 eV. The first polarisation lies at 25° from a and the last at 33° from c, 43° apart.", "Up to 12 eV, the mean ε₂, smoothed by 0.1 eV, has peaks of 1.4 at 7.9 eV, 0.78 at 9.1 eV and 1.7 at 11.0 eV.", "Spin–orbit coupling, which is left out, narrows the least direct gap by 0.14 eV, and may move the onsets by as much."]}, "run_times": {"this_property": ["HSE06 single point with band energies (14 atoms, 24 k-points, bands at 6 k-points): 14 s on 16 vCPUs (Intel Xeon).", "r²SCAN single point with independent-particle optics (14 atoms, 72 k-points, 36-point k-mesh for the optics, 106 bands, k·p interpolation between the k-points): 66 s on 4 vCPUs (Intel Xeon).", "r²SCAN single point with independent-particle optics (14 atoms, 72 k-points, 1 k-point for the optics, 24 empty bands): 24 s on 4 vCPUs (Intel Xeon).", "Together these used 9.7 vCPU-minutes."]}}